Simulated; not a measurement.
{"series": "a molecule that takes the H off one passivated site (at H114, a dangling bond on Si, backed by one Ge, one O and one Si) in a stack of HfO₂/SiO₂ on Si₀.₅Ge₀.₅(001), by the molecule", "what_changes": "the molecule", "about": "These values are gathered from the members' own records, and the series may have further members that aren't given here. A pair of members is compared in the methods that have both. The methods disagree on it if two put it in opposite orders, each by more than any stated margin, and it's otherwise too close to tell if one is within that margin. Signs are counted likewise. A percentage is null where the mean size is within the margin. Agreement between methods doesn't show that they're right.", "quantities": [{"quantity": "the barrier from the start, in eV", "methods_and_checks": [{"for": ["HF"], "about": "Plane-wave PAW DFT, with waves that fade out about a cutoff of 510 eV and end at 561, the one k-point (¼, ¼, ¼) and 0.01 eV of Gaussian smearing. A learned potential proposed each route, and r²SCAN and HSE06 each relaxed its ends and its elastic band, unless a member's note says otherwise. The other hybrids are single points on HSE06's path, and the other functionals on r²SCAN's. Each member has its own lowest route, so the partner atoms can differ, as well as what the series changes. A route has a start and an end. Each is this route's own local minimum, with the reactants or the products side by side, and their lowest form can lie well under it. A site alone was relaxed once from the clean stack's structure, with no search for lower forms. Against 10 measured activation energies of H₂'s reaction with dangling bonds and of the H's loss, with zero-point terms, HSE06 was 0.35 eV off on average (16% of their size). That missed our marks, but beat predicting no change between like cases. The others' mean misses were: HISS 0.36 eV (17%), r²SCAN 0.39 eV (18%). At the Si and Ge of a channel, its barriers counted from H₂ in the gas were on average 0.33 eV too low (21%), and its energies to free an H atom 0.48 eV too high (18%). Some of the measured barriers count from H₂ dissolved in the oxide, which could move that first error by 0.1 eV (6%) either way. Those are all in Si, SiGe, SiC or SiO₂, and no other material's, passivant's or step's energy was checked."}, {"for": ["H₂", "H₂O"], "about": "Plane-wave PAW DFT, with waves that fade out about a cutoff of 510 eV and end at 561, the one k-point (¼, ¼, ¼) and 0.01 eV of Gaussian smearing. A learned potential proposed each route, and r²SCAN and HSE06 each relaxed its ends and its elastic band, unless a member's note says otherwise. The other hybrids are single points on HSE06's path, and the other functionals on r²SCAN's. Each member has its own lowest route, so the partner atoms can differ, as well as what the series changes. A route has a start and an end. Each is this route's own local minimum, with the reactants or the products side by side, and their lowest form can lie well under it. Against 10 measured activation energies of H₂'s reaction with dangling bonds and of the H's loss, with zero-point terms, HSE06 was 0.35 eV off on average (16% of their size). That missed our marks, but beat predicting no change between like cases. The others' mean misses were: HISS 0.36 eV (17%), r²SCAN 0.39 eV (18%). At the Si and Ge of a channel, its barriers counted from H₂ in the gas were on average 0.33 eV too low (21%), and its energies to free an H atom 0.48 eV too high (18%). Some of the measured barriers count from H₂ dissolved in the oxide, which could move that first error by 0.1 eV (6%) either way. Those are all in Si, SiGe, SiC or SiO₂, and no other material's, passivant's or step's energy was checked."}], "members": [{"member": "HF", "note": "In HSE06 the program warned that an end may lie above its minimum, which would make the barrier from it too low.", "HSE06": 1.69, "HISS": 1.84, "r²SCAN": 1.6, "r²SCAN+rVV10": 1.61, "RPBE": 1.46}, {"member": "H₂", "note": "In r²SCAN another route's end, with the products placed otherwise, lies 0.67 eV under this one's, so the barrier from there is that much higher.", "HSE06": 2.31, "HISS": 2.48, "r²SCAN": 2.32, "r²SCAN+rVV10": 2.32, "RPBE": 2.29}, {"member": "H₂O", "note": "In HSE06 the molecule starts bonded to Hf266, 1.16 eV under the separated parts, so the barrier from the start includes freeing it from there. In r²SCAN another route's end, with the products placed otherwise, lies 0.54 eV under this one's, so the barrier from there is that much higher.", "HSE06": 2.39, "HISS": 2.59, "r²SCAN": 2.39, "r²SCAN+rVV10": 2.41, "RPBE": 2.23}], "agreement": {"margin": 0.05, "all methods": {"on_each_member's_sign": {"agree": 3, "disagree": 0}, "on_each_pair's_order": {"agree": 2, "disagree": 1}}, "HISS against HSE06": {"on_each_member's_sign": {"agree": 3, "disagree": 0}, "on_each_pair's_order": {"agree": 3, "disagree": 0}, "mean_difference": 0.173, "mean_absolute_difference_as_percent_of_the_mean_size": 8.1, "mean_absolute_difference_in_changes_between_members_as_percent_of_their_mean_size": 7.1}, "r²SCAN against HSE06": {"on_each_member's_sign": {"agree": 3, "disagree": 0}, "on_each_pair's_order": {"agree": 3, "disagree": 0}, "mean_difference": -0.0267, "mean_absolute_difference_as_percent_of_the_mean_size": 1.6, "mean_absolute_difference_in_changes_between_members_as_percent_of_their_mean_size": 14.3}, "r²SCAN+rVV10 against HSE06": {"on_each_member's_sign": {"agree": 3, "disagree": 0}, "on_each_pair's_order": {"agree": 3, "disagree": 0}, "mean_difference": -0.0167, "mean_absolute_difference_as_percent_of_the_mean_size": 1.7, "mean_absolute_difference_in_changes_between_members_as_percent_of_their_mean_size": 14.3}, "RPBE against HSE06": {"on_each_member's_sign": {"agree": 3, "disagree": 0}, "on_each_pair's_order": {"agree": 2, "disagree": 1}, "mean_difference": -0.137, "mean_absolute_difference_as_percent_of_the_mean_size": 6.4, "mean_absolute_difference_in_changes_between_members_as_percent_of_their_mean_size": 30.0}}}, {"quantity": "the reverse barrier, in eV", "methods_and_checks": [{"for": ["HF"], "about": "Plane-wave PAW DFT, with waves that fade out about a cutoff of 510 eV and end at 561, the one k-point (¼, ¼, ¼) and 0.01 eV of Gaussian smearing. A learned potential proposed each route, and r²SCAN and HSE06 each relaxed its ends and its elastic band, unless a member's note says otherwise. The other hybrids are single points on HSE06's path, and the other functionals on r²SCAN's. Each member has its own lowest route, so the partner atoms can differ, as well as what the series changes. A route has a start and an end. Each is this route's own local minimum, with the reactants or the products side by side, and their lowest form can lie well under it. A site alone was relaxed once from the clean stack's structure, with no search for lower forms. Against 10 measured activation energies of H₂'s reaction with dangling bonds and of the H's loss, with zero-point terms, HSE06 was 0.35 eV off on average (16% of their size). That missed our marks, but beat predicting no change between like cases. The others' mean misses were: HISS 0.36 eV (17%), r²SCAN 0.39 eV (18%). At the Si and Ge of a channel, its barriers counted from H₂ in the gas were on average 0.33 eV too low (21%), and its energies to free an H atom 0.48 eV too high (18%). Some of the measured barriers count from H₂ dissolved in the oxide, which could move that first error by 0.1 eV (6%) either way. Those are all in Si, SiGe, SiC or SiO₂, and no other material's, passivant's or step's energy was checked."}, {"for": ["H₂", "H₂O"], "about": "Plane-wave PAW DFT, with waves that fade out about a cutoff of 510 eV and end at 561, the one k-point (¼, ¼, ¼) and 0.01 eV of Gaussian smearing. A learned potential proposed each route, and r²SCAN and HSE06 each relaxed its ends and its elastic band, unless a member's note says otherwise. The other hybrids are single points on HSE06's path, and the other functionals on r²SCAN's. Each member has its own lowest route, so the partner atoms can differ, as well as what the series changes. A route has a start and an end. Each is this route's own local minimum, with the reactants or the products side by side, and their lowest form can lie well under it. Against 10 measured activation energies of H₂'s reaction with dangling bonds and of the H's loss, with zero-point terms, HSE06 was 0.35 eV off on average (16% of their size). That missed our marks, but beat predicting no change between like cases. The others' mean misses were: HISS 0.36 eV (17%), r²SCAN 0.39 eV (18%). At the Si and Ge of a channel, its barriers counted from H₂ in the gas were on average 0.33 eV too low (21%), and its energies to free an H atom 0.48 eV too high (18%). Some of the measured barriers count from H₂ dissolved in the oxide, which could move that first error by 0.1 eV (6%) either way. Those are all in Si, SiGe, SiC or SiO₂, and no other material's, passivant's or step's energy was checked."}], "members": [{"member": "HF", "note": "In HSE06 the program warned that an end may lie above its minimum, which would make the barrier from it too low.", "HSE06": 2.59, "HISS": 2.78, "r²SCAN": 2.59, "r²SCAN+rVV10": 2.59, "RPBE": 2.36}, {"member": "H₂", "note": "In r²SCAN another route's end, with the products placed otherwise, lies 0.67 eV under this one's, so the barrier from there is that much higher.", "HSE06": 1.7, "HISS": 1.84, "r²SCAN": 1.65, "r²SCAN+rVV10": 1.64, "RPBE": 1.6}, {"member": "H₂O", "note": "In HSE06 the molecule starts bonded to Hf266, 1.16 eV under the separated parts, so the barrier from the start includes freeing it from there. In r²SCAN another route's end, with the products placed otherwise, lies 0.54 eV under this one's, so the barrier from there is that much higher.", "HSE06": 1.41, "HISS": 1.56, "r²SCAN": 1.43, "r²SCAN+rVV10": 1.43, "RPBE": 1.3}], "agreement": {"margin": 0.05, "all methods": {"on_each_member's_sign": {"agree": 3, "disagree": 0}, "on_each_pair's_order": {"agree": 3, "disagree": 0}}, "HISS against HSE06": {"on_each_member's_sign": {"agree": 3, "disagree": 0}, "on_each_pair's_order": {"agree": 3, "disagree": 0}, "mean_difference": 0.16, "mean_absolute_difference_as_percent_of_the_mean_size": 8.4, "mean_absolute_difference_in_changes_between_members_as_percent_of_their_mean_size": 4.2}, "r²SCAN against HSE06": {"on_each_member's_sign": {"agree": 3, "disagree": 0}, "on_each_pair's_order": {"agree": 3, "disagree": 0}, "mean_difference": -0.01, "mean_absolute_difference_as_percent_of_the_mean_size": 1.2, "mean_absolute_difference_in_changes_between_members_as_percent_of_their_mean_size": 5.9}, "r²SCAN+rVV10 against HSE06": {"on_each_member's_sign": {"agree": 3, "disagree": 0}, "on_each_pair's_order": {"agree": 3, "disagree": 0}, "mean_difference": -0.0133, "mean_absolute_difference_as_percent_of_the_mean_size": 1.4, "mean_absolute_difference_in_changes_between_members_as_percent_of_their_mean_size": 6.8}, "RPBE against HSE06": {"on_each_member's_sign": {"agree": 3, "disagree": 0}, "on_each_pair's_order": {"agree": 3, "disagree": 0}, "mean_difference": -0.147, "mean_absolute_difference_as_percent_of_the_mean_size": 7.7, "mean_absolute_difference_in_changes_between_members_as_percent_of_their_mean_size": 11.0}}}, {"quantity": "the reaction energy, in eV", "methods_and_checks": [{"for": ["HF"], "about": "Plane-wave PAW DFT, with waves that fade out about a cutoff of 510 eV and end at 561, the one k-point (¼, ¼, ¼) and 0.01 eV of Gaussian smearing. A learned potential proposed each route, and r²SCAN and HSE06 each relaxed its ends and its elastic band, unless a member's note says otherwise. The other hybrids are single points on HSE06's path, and the other functionals on r²SCAN's. Each member has its own lowest route, so the partner atoms can differ, as well as what the series changes. A route has a start and an end. Each is this route's own local minimum, with the reactants or the products side by side, and their lowest form can lie well under it. A site alone was relaxed once from the clean stack's structure, with no search for lower forms. Against 10 measured activation energies of H₂'s reaction with dangling bonds and of the H's loss, with zero-point terms, HSE06 was 0.35 eV off on average (16% of their size). That missed our marks, but beat predicting no change between like cases. The others' mean misses were: HISS 0.36 eV (17%), r²SCAN 0.39 eV (18%). At the Si and Ge of a channel, its barriers counted from H₂ in the gas were on average 0.33 eV too low (21%), and its energies to free an H atom 0.48 eV too high (18%). Some of the measured barriers count from H₂ dissolved in the oxide, which could move that first error by 0.1 eV (6%) either way. Those are all in Si, SiGe, SiC or SiO₂, and no other material's, passivant's or step's energy was checked."}, {"for": ["H₂", "H₂O"], "about": "Plane-wave PAW DFT, with waves that fade out about a cutoff of 510 eV and end at 561, the one k-point (¼, ¼, ¼) and 0.01 eV of Gaussian smearing. A learned potential proposed each route, and r²SCAN and HSE06 each relaxed its ends and its elastic band, unless a member's note says otherwise. The other hybrids are single points on HSE06's path, and the other functionals on r²SCAN's. Each member has its own lowest route, so the partner atoms can differ, as well as what the series changes. A route has a start and an end. Each is this route's own local minimum, with the reactants or the products side by side, and their lowest form can lie well under it. Against 10 measured activation energies of H₂'s reaction with dangling bonds and of the H's loss, with zero-point terms, HSE06 was 0.35 eV off on average (16% of their size). That missed our marks, but beat predicting no change between like cases. The others' mean misses were: HISS 0.36 eV (17%), r²SCAN 0.39 eV (18%). At the Si and Ge of a channel, its barriers counted from H₂ in the gas were on average 0.33 eV too low (21%), and its energies to free an H atom 0.48 eV too high (18%). Some of the measured barriers count from H₂ dissolved in the oxide, which could move that first error by 0.1 eV (6%) either way. Those are all in Si, SiGe, SiC or SiO₂, and no other material's, passivant's or step's energy was checked."}], "members": [{"member": "HF", "note": "In HSE06 the program warned that an end may lie above its minimum, which would make the barrier from it too low.", "HSE06": -0.9, "HISS": -0.94, "r²SCAN": -0.99, "r²SCAN+rVV10": -0.98, "RPBE": -0.9}, {"member": "H₂", "note": "In r²SCAN another route's end, with the products placed otherwise, lies 0.67 eV under this one's, so the barrier from there is that much higher.", "HSE06": 0.62, "HISS": 0.63, "r²SCAN": 0.67, "r²SCAN+rVV10": 0.68, "RPBE": 0.7}, {"member": "H₂O", "note": "In HSE06 the molecule starts bonded to Hf266, 1.16 eV under the separated parts, so the barrier from the start includes freeing it from there. In r²SCAN another route's end, with the products placed otherwise, lies 0.54 eV under this one's, so the barrier from there is that much higher.", "HSE06": 0.98, "HISS": 1.03, "r²SCAN": 0.95, "r²SCAN+rVV10": 0.98, "RPBE": 0.93}], "agreement": {"margin": 0.05, "all methods": {"on_each_member's_sign": {"agree": 3, "disagree": 0}, "on_each_pair's_order": {"agree": 3, "disagree": 0}}, "HISS against HSE06": {"on_each_member's_sign": {"agree": 3, "disagree": 0}, "on_each_pair's_order": {"agree": 3, "disagree": 0}, "mean_difference": 0.00667, "mean_absolute_difference_as_percent_of_the_mean_size": 4.0, "mean_absolute_difference_in_changes_between_members_as_percent_of_their_mean_size": 4.8}, "r²SCAN against HSE06": {"on_each_member's_sign": {"agree": 3, "disagree": 0}, "on_each_pair's_order": {"agree": 3, "disagree": 0}, "mean_difference": -0.0233, "mean_absolute_difference_as_percent_of_the_mean_size": 6.8, "mean_absolute_difference_in_changes_between_members_as_percent_of_their_mean_size": 7.4}, "r²SCAN+rVV10 against HSE06": {"on_each_member's_sign": {"agree": 3, "disagree": 0}, "on_each_pair's_order": {"agree": 3, "disagree": 0}, "mean_difference": -0.00667, "mean_absolute_difference_as_percent_of_the_mean_size": 5.6, "mean_absolute_difference_in_changes_between_members_as_percent_of_their_mean_size": 7.4}, "RPBE against HSE06": {"on_each_member's_sign": {"agree": 3, "disagree": 0}, "on_each_pair's_order": {"agree": 3, "disagree": 0}, "mean_difference": 0.01, "mean_absolute_difference_as_percent_of_the_mean_size": 5.2, "mean_absolute_difference_in_changes_between_members_as_percent_of_their_mean_size": 6.9}}}, {"quantity": "the top's height over the separated reactants, with the site neutral, any molecule in the gas and any carrier at the band edge of Si₀.₅Ge₀.₅, in eV", "methods_and_checks": [{"for": ["HF"], "about": "Plane-wave PAW DFT, with waves that fade out about a cutoff of 510 eV and end at 561, the one k-point (¼, ¼, ¼) and 0.01 eV of Gaussian smearing. A learned potential proposed each route, and r²SCAN and HSE06 each relaxed its ends and its elastic band, unless a member's note says otherwise. The other hybrids are single points on HSE06's path, and the other functionals on r²SCAN's. Each member has its own lowest route, so the partner atoms can differ, as well as what the series changes. A route has a start and an end. Each is this route's own local minimum, with the reactants or the products side by side, and their lowest form can lie well under it. A site alone was relaxed once from the clean stack's structure, with no search for lower forms. Against 10 measured activation energies of H₂'s reaction with dangling bonds and of the H's loss, with zero-point terms, HSE06 was 0.35 eV off on average (16% of their size). That missed our marks, but beat predicting no change between like cases. The others' mean misses were: HISS 0.36 eV (17%), r²SCAN 0.39 eV (18%). At the Si and Ge of a channel, its barriers counted from H₂ in the gas were on average 0.33 eV too low (21%), and its energies to free an H atom 0.48 eV too high (18%). Some of the measured barriers count from H₂ dissolved in the oxide, which could move that first error by 0.1 eV (6%) either way. Those are all in Si, SiGe, SiC or SiO₂, and no other material's, passivant's or step's energy was checked."}, {"for": ["H₂", "H₂O"], "about": "Plane-wave PAW DFT, with waves that fade out about a cutoff of 510 eV and end at 561, the one k-point (¼, ¼, ¼) and 0.01 eV of Gaussian smearing. A learned potential proposed each route, and r²SCAN and HSE06 each relaxed its ends and its elastic band, unless a member's note says otherwise. The other hybrids are single points on HSE06's path, and the other functionals on r²SCAN's. Each member has its own lowest route, so the partner atoms can differ, as well as what the series changes. A route has a start and an end. Each is this route's own local minimum, with the reactants or the products side by side, and their lowest form can lie well under it. Against 10 measured activation energies of H₂'s reaction with dangling bonds and of the H's loss, with zero-point terms, HSE06 was 0.35 eV off on average (16% of their size). That missed our marks, but beat predicting no change between like cases. The others' mean misses were: HISS 0.36 eV (17%), r²SCAN 0.39 eV (18%). At the Si and Ge of a channel, its barriers counted from H₂ in the gas were on average 0.33 eV too low (21%), and its energies to free an H atom 0.48 eV too high (18%). Some of the measured barriers count from H₂ dissolved in the oxide, which could move that first error by 0.1 eV (6%) either way. Those are all in Si, SiGe, SiC or SiO₂, and no other material's, passivant's or step's energy was checked."}], "members": [{"member": "HF", "note": "In HSE06 the program warned that an end may lie above its minimum, which would make the barrier from it too low.", "HSE06": 1.29, "HISS": 1.39, "r²SCAN": 1.03, "r²SCAN+rVV10": 0.88, "RPBE": 1.32}, {"member": "H₂", "note": "In r²SCAN another route's end, with the products placed otherwise, lies 0.67 eV under this one's, so the barrier from there is that much higher.", "HSE06": 2.21, "HISS": 2.33, "r²SCAN": 2.15, "r²SCAN+rVV10": 2.05, "RPBE": 2.39}, {"member": "H₂O", "note": "In HSE06 the molecule starts bonded to Hf266, 1.16 eV under the separated parts, so the barrier from the start includes freeing it from there. In r²SCAN another route's end, with the products placed otherwise, lies 0.54 eV under this one's, so the barrier from there is that much higher.", "HSE06": 1.23, "HISS": 1.29, "r²SCAN": 1.03, "r²SCAN+rVV10": 0.83, "RPBE": 1.55}], "agreement": {"margin": 0.05, "all methods": {"on_each_member's_sign": {"agree": 3, "disagree": 0}, "on_each_pair's_order": {"agree": 2, "disagree": 1}}, "HISS against HSE06": {"on_each_member's_sign": {"agree": 3, "disagree": 0}, "on_each_pair's_order": {"agree": 3, "disagree": 0}, "mean_difference": 0.0933, "mean_absolute_difference_as_percent_of_the_mean_size": 5.9, "mean_absolute_difference_in_changes_between_members_as_percent_of_their_mean_size": 6.1}, "r²SCAN against HSE06": {"on_each_member's_sign": {"agree": 3, "disagree": 0}, "on_each_pair's_order": {"agree": 2, "disagree": 0, "too_close_to_tell": 1}, "mean_difference": -0.173, "mean_absolute_difference_as_percent_of_the_mean_size": 11.0, "mean_absolute_difference_in_changes_between_members_as_percent_of_their_mean_size": 20.4}, "r²SCAN+rVV10 against HSE06": {"on_each_member's_sign": {"agree": 3, "disagree": 0}, "on_each_pair's_order": {"agree": 2, "disagree": 0, "too_close_to_tell": 1}, "mean_difference": -0.323, "mean_absolute_difference_as_percent_of_the_mean_size": 20.5, "mean_absolute_difference_in_changes_between_members_as_percent_of_their_mean_size": 25.5}, "RPBE against HSE06": {"on_each_member's_sign": {"agree": 3, "disagree": 0}, "on_each_pair's_order": {"agree": 2, "disagree": 1}, "mean_difference": 0.177, "mean_absolute_difference_as_percent_of_the_mean_size": 11.2, "mean_absolute_difference_in_changes_between_members_as_percent_of_their_mean_size": 29.6}}}]}